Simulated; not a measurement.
{"formula": "MnInZrSe3", "space_group": "Cmcm", "property": "Bader charges", "method": {"name": "r²SCAN, with Bader's analysis of the density", "program": "our DFT code", "known_error": "In our tests on over 100 crystals, our DFT code's and VASP's mean charges of an element differed by 0.01 e in the median, and by about 0.3 e at most, in perchlorates, where our DFT code's match a calculation with all the electrons."}, "notes": ["Sites are numbered by element in the order of the structure's list, and are given only where an element's atoms differ by 0.05 e or more.", "A Bader charge is not an oxidation state: in a salt it's usually smaller, and in an alloy it also counts how the atoms share the space.", "Our own script averages the atoms' charges, and gives any maximum of the density on a bond between two like atoms of a non-metal or metalloid to those atoms.", "Electrons between the atoms, as in an electride, count as an atom's unless the density has a maximum there.", "The remaining notes are on the crystal's structure and ground state.", "Without a U, r²SCAN can turn an insulating sulfide or selenide with moments into a metal, as r²SCAN did GaV₄S₈ in our tests, though most such metals had no gap in HSE06 either.", "r²SCAN can give a metal moments that are too large, or that the real one lacks, and can choose the wrong order."], "caution": "The crystal's structure or ground state is in some doubt; see the notes after the results.", "values": {"mean_charges_e": {"Mn": 0.92, "In": 0.68, "Zr": 1.84, "Se": -1.14}, "charges_of_unlike_sites_e": {"Se1": -1.18, "Se2": -1.13}, "mean_basin_volumes_Å3": {"Mn": 13.3, "In": 27.3, "Zr": 14.3, "Se": 30.2}}, "structure": {"cell": {"a": 3.897, "b": 14.374, "c": 10.391}, "sites": [["Mn", "4c", 0, 0.4501, 0.25], ["In", "4c", 0, 0.7435, 0.25], ["Zr", "4a", 0, 0, 0], ["Se", "4c", 0, 0.0623, 0.25], ["Se", "8f", 0, 0.3683, 0.0413]], "relaxed_in": "r²SCAN", "starting_structure": "a calculated one from the Alexandria database"}, "ground_state": {"method": "r²SCAN", "program": "our DFT code", "energy_above_hull_meV_per_atom": 77, "magnetic_order": "antiferromagnetic", "kind_of_order_is_decided_in_this_method": false}, "notes_on_the_results": {"notes": ["The remaining notes are on the crystal's structure and ground state.", "The magnetic order is undecided, since the lowest states are too close to rank with confidence."]}, "run_times": {"this_property": ["Our DFT code, r²SCAN single point with Bader charges (24 atoms, 160 k-points, spin-polarised): 86 s on 16 vCPUs (AMD EPYC)."]}}